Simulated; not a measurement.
{"formula": "Sr2AgAl4Ge3", "space_group": "P-4m2", "property": "electric field gradients and quadrupole couplings", "method": {"name": "r²SCAN", "program": "dft", "known_error": "In our tests on 74 crystals, 83 quadrupole couplings of various elements lay typically 10% from the measured ones, and within 25% four times in five, though small ones can be far off."}, "notes": ["The gradients are for atoms at rest. Vzz is the tensor's principal value of largest size. A coupling is the size of eQVzz/h, for the isotope's tabulated quadrupole moment Q (Stone, IAEA, INDC(NDS)-0833, 2021). A site's number counts its element's sites in the structure's order."], "caution": "Some of these results are doubtful; see the notes after them.", "structure": {"cell": {"a": 4.557, "c": 10.418}, "sites": [["Sr", "2g", 0, 0.5, 0.2432], ["Ag", "1a", 0, 0, 0], ["Al", "1c", 0.5, 0.5, 0.5], ["Al", "1d", 0, 0, 0.5], ["Al", "2g", 0, 0.5, 0.8757], ["Ge", "1b", 0.5, 0.5, 0], ["Ge", "2g", 0, 0.5, 0.6266]], "relaxed_in": "r²SCAN", "starting_structure": "a calculated one from the Alexandria database"}, "values": {"sites": {"Sr": {"Vzz_1e21_V_per_m2": 1.88, "asymmetry": 0.74, "isotope": "87Sr", "quadrupole_coupling_size_MHz": 13.9, "highest_NQR_line_MHz": 2.21}, "Ag": {"Vzz_1e21_V_per_m2": -9.71, "asymmetry": 0.0}, "Al1": {"Vzz_1e21_V_per_m2": -1.4, "asymmetry": 0.0, "Vzz_axis": "along c", "isotope": "27Al", "quadrupole_coupling_size_MHz": 4.95, "highest_NQR_line_MHz": 1.49}, "Al2": {"Vzz_1e21_V_per_m2": -1.28, "asymmetry": 0.0, "Vzz_axis": "along c", "isotope": "27Al", "quadrupole_coupling_size_MHz": 4.53, "highest_NQR_line_MHz": 1.36}, "Al3": {"Vzz_1e21_V_per_m2": -1.7, "asymmetry": 0.09, "Vzz_axis": "at right angles to c", "isotope": "27Al", "quadrupole_coupling_size_MHz": 6.03, "highest_NQR_line_MHz": 1.8}, "Ge1": {"Vzz_1e21_V_per_m2": -8.71, "asymmetry": 0.0, "isotope": "73Ge", "quadrupole_coupling_size_MHz": 41.3, "highest_NQR_line_MHz": 6.88}, "Ge2": {"Vzz_1e21_V_per_m2": -1.72, "asymmetry": 0.07, "isotope": "73Ge", "quadrupole_coupling_size_MHz": 8.17, "highest_NQR_line_MHz": 1.36}}}, "ground_state": {"method": "r²SCAN", "program": "dft", "energy_above_hull_meV_per_atom": 122, "magnetic_order": "none"}, "notes_on_the_results": {"notes": ["By Löwdin's projections, Al1's p orbital along the axis of Vzz holds 0.73 electrons, and the two across it 0.58 each on average; Al2's p orbital along the axis of Vzz holds 0.71 electrons, and the two across it 0.59 each on average; Al3's p orbital along the axis of Vzz holds 0.91 electrons, and the two across it 0.65 each on average. These counts move charge from anions to cations, so they compare only between sites with like neighbours, and to about 0.03 electron. In our tests such counts followed large changes of a gradient, but not always those of about 10%.", "At Sr, Ag, Ge1 and Ge2, a coarser mesh of k-points may change the gradient by up to a quarter, or by 0.04 × 10²¹ V/m² where it is small."]}, "run_times": {"this_property": ["r²SCAN single point with electric field gradients (10 atoms, 1,800 k-points): 53 s on 16 vCPUs (Intel Xeon).", "r²SCAN single point with electric field gradients (10 atoms, 864 k-points): 59 s on 4 vCPUs (Intel Xeon).", "r²SCAN single point (10 atoms, 384 k-points): 57 s on 4 vCPUs (Intel Xeon).", "Together these used 22 vCPU-minutes."]}}